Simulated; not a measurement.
{"subject": "A step of wet etching: the Si–O bond of Si(OH)₃–OSiH₃, attacked in water by F⁻, with 6 further water molecules", "context": "The cluster is a free molecule that stands for one site of SiO₂, with no lattice to hold it. The etchant is met in ammonium fluoride and buffered HF. Clusters and etchants are crossed systematically, so this needn't be a workable etch, and one step's rate isn't a film's etch rate.", "cluster_smiles": "O[Si:1](O)(O)[O:2][SiH3]", "etchant_smiles": "[F-:3]", "numbered_atoms": "1 is the centre, 2 leaves it, and 3 or an atom like it attacks. Protons on N, O, S and halogens are free to move, so the names are of the starting forms.", "total_charge": -1, "method": {"search": "A learned potential (OrbMol-v2), with a correction for the solvent that we fitted to DFT, searched at random for the complexes, intermediates and saddles, with protons passing directly or by way of the other molecules. It kept only paths on which the named etchant breaks the named bond, though a water may bind the centre too, and which leave the cluster's other bonds whole. So an attack by another of the molecules, on another bond or on a capping group may be faster. Most of that search ran on a quicker network that we taught to copy the potential, which then refined the lowest. All structures are closed shells, so no path by way of radicals, or of the solid's own electrons and holes, was searched.", "structures_and_vibrations": "B3LYP-D4 in PySCF, in a C-PCM continuum of water with SMD's radii (but at least 2 Å for metals), then converged the lowest candidates, followed each saddle downhill to both its ends by relaxations in short steps, and gave the vibrations, by differences of its forces. Its basis is def2-SVP on H to F, and def2-TZVP on heavier atoms without the main groups' f functions, with diffuse functions on N, chalcogens and halogens. Every structure, vibration and energy here is from DFT or beyond. ", "energies": "Final energies are single points by PySCF, in the def2-TZVPD basis with density fitting, in SMD's continuum of water at 25 °C, with SMD18's radii for Br and I and at least 2 Å for each metal. Elements past Kr have def2's scalar-relativistic core potentials, and there is no other relativity, no spin–orbit coupling and no counterpoise correction. The second continuum is C-PCM, with 1.2 times the van der Waals radii (1.32 Å for H, and at least 2.4 Å for metals) and no surface tensions. The values in a vacuum are on the same structures. There most ions with two or more negative charges don't bind their last electrons, which only the basis holds in. CCSD(T) is a composite estimate of its basis limit in a vacuum, with ωB97M-V's solvation energy added: Hartree–Fock in quadruple zeta, MP2's correlation extrapolated from triple and quadruple zeta (both by PySCF), and Psi4's DLPNO-CCSD(T) less its local MP2 in triple zeta, with its normal cut-offs, but for a tight one on pairs and looser ones on triples. The bases are jun-cc-pV(n+d)Z for H, B to F and Al to Cl, cc-pwCVnZ for the d block, and aug-cc-pwCVnZ less its highest diffuse shell for the heavier p block, with core potentials from Cu on. The d block's outer cores and the heavier p block's d shells are correlated, and other cores are frozen. On 14 small reactions of ours, the local approximation was 0.014 eV (0.6% of their mean size) from canonical CCSD(T) on average, and at most 0.04 eV (3%), and bound every complex a little too weakly.", "charges_and_bond_orders": "Charges, Wiberg's bond orders (both in intrinsic atomic orbitals) and frontier levels are ωB97M-V's in SMD. Atoms are numbered by their lines in that point's own structure, and angles are in degrees.", "free_energies": "A free energy adds to each method's energy the zero-point and thermal terms of a rigid rotor and harmonic oscillator, with Grimme's free-rotor entropy for soft modes, at 1 mol/L. Each state is the lowest arrangement that was found for it, with no symmetry number or entropy of conformers, so values are for one bond. Changes of conformer and of hydrogen bonds, the moves of protons away from an intermediate's centre or within the reactants' and products' complexes, and a metal's uptake of water are all taken to be fast.", "barriers_and_rates": "The barrier is the largest rise in free energy along the path, from the separate reactants, their complex, or any intermediate that is reached before that rise's top. B3LYP-D4, with estimated thermal terms, judges which minima off the path are so reached. But where such a minimum seemed deep enough to raise the barrier, and its way in lay within about 30 kJ/mol of that top, ωB97M-V at 25 °C settles it for all methods. Every method's barrier is along the path that is lowest by ωB97M-V, which needn't be its own lowest. Rates are Eyring's, with no tunnelling or recrossing. The continuum is that of pure water at 25 °C at every temperature, which is a rough stand-in for a hot or concentrated bath, and its own entropy is counted in the energy. Bringing molecules together costs a gas's entropy here, so a barrier from the separate reactants probably grows too fast with temperature, by roughly 15 kJ/mol in 100 K, and these rates give no reliable activation energy."}, "known_errors": "These calculations missed their check against measurements, in every method. On 31 measured rates of molecules in water, ωB97M-V's barriers are 13 kJ/mol (17%) off on average, which is over a hundredfold in rate. It orders 49 of 53 clearly different pairs of molecules' rates rightly, but its differences are about as far off as the measured ones are large. Against 19 etch rates of Si, Ge and their compounds, each taken as one site's barrier, it's 27 kJ/mol (30%) off, and orders only 16 of 21 clear pairs rightly, so it doesn't predict selectivities. Its 22 activation energies are 30 kJ/mol (51%) too low on average. No molecule tested an oxidation, fluoride's attack on Si, or any bond of Si or Ge but Si–O, and nothing tested HfO₂, ZrO₂, a low-k film or any III–V compound but AlN. For Si–O bonds, ωB97M-V's barriers are 13 kJ/mol (19%) too high on average for four methylsiloxanes with H₃O⁺ and OH⁻, but 30 (30%) too low against six etch rates of silica. In our own tests, three new searches in place of the one, with an earlier and less thorough way of following them up, moved 102 barriers by 4 kJ/mol (6%) on average, 13 of them by over 10, and by at most 26. Converging and vibrating the structures again in a triple-zeta basis on every atom moved 21 smaller cases' barriers by 1.2 kJ/mol (1.4%) on average, and by at most 4. The forces leave out the grid's response. Adding it, on a finer grid, moved 34 structures' free energies by 0.3 kJ/mol on average (0.4% of a typical barrier), and by at most 3.", "separate_reactants": {"about": "The zero of every level is the cluster alone at 1 mol/L, and the etchant together with its waters at 1 mol/L, each in the continuum. The etchant's waters are arranged as in a further search, for forms with fewer hydrogen bonds, whose softer vibrations lower the free energy. ", "cluster": {"centre": "Si2", "centre's_charge": 1.97, "centre's_neighbours": [{"atoms": "Si2–O5", "group": "O(Si), which leaves", "length_ang": 1.618, "bond_order": 0.72, "charge": -1.03, "hydrogen_bonds_accepted": 0}, {"atoms": "Si2–O1", "group": "OH", "length_ang": 1.633, "bond_order": 0.75, "charge": -0.91, "hydrogen_bonds_accepted": 0, "angle_from_the_leaving_atom": 112}, {"atoms": "Si2–O3", "group": "OH", "length_ang": 1.638, "bond_order": 0.75, "charge": -0.92, "hydrogen_bonds_accepted": 0, "angle_from_the_leaving_atom": 105}, {"atoms": "Si2–O4", "group": "OH", "length_ang": 1.633, "bond_order": 0.75, "charge": -0.91, "hydrogen_bonds_accepted": 0, "angle_from_the_leaving_atom": 112}], "highest_filled_eV": -11.136, "lowest_empty_eV": 0.59}, "etchant_with_its_waters": {"molecules": "F⁻ + 6 H₂O", "highest_filled_eV": -11.14, "imaginary_modes_counted_as_real_per_cm": ["4i"]}}, "mechanism": "associative: the centre takes a new group, and the bond breaks afterwards", "lowest_path_found": [{"point": "the reactants' complex", "molecules": "Si₂H₆O₄ + F⁻ + 6 H₂O", "free_energy_at_25_C_kJ_per_mol": {"ωB97M-V": 21.3, "PBE0-D3(BJ)": 8.6, "r²SCAN-D4": 6.9, "LC-ωPBE-D3(BJ)": 24.9, "ωB97M-V in C-PCM": 4.1}, "energy_without_thermal_terms_by_ωB97M-V_kJ_per_mol": -69.7, "centre": "Si2", "centre's_charge": 1.93, "centre's_neighbours": [{"atoms": "Si2–O5", "group": "O(Si), which leaves", "length_ang": 1.635, "bond_order": 0.7, "charge": -1.03, "hydrogen_bonds_accepted": 0}, {"atoms": "Si2–O1", "group": "OH", "length_ang": 1.631, "bond_order": 0.77, "charge": -0.94, "hydrogen_bonds_accepted": 0, "angle_from_the_leaving_atom": 105}, {"atoms": "Si2–O3", "group": "OH", "length_ang": 1.624, "bond_order": 0.79, "charge": -0.96, "hydrogen_bonds_accepted": 0, "angle_from_the_leaving_atom": 106}, {"atoms": "Si2–O4", "group": "OH", "length_ang": 1.64, "bond_order": 0.73, "charge": -0.92, "hydrogen_bonds_accepted": 1, "angle_from_the_leaving_atom": 111}]}, {"point": "saddle 1", "what": "Between the two ends of its descents, Si2–F7 forms.", "unstable_mode_per_cm": "169i", "that_mode_mostly_changes": ["Si2–F7"], "free_energy_at_25_C_kJ_per_mol": {"ωB97M-V": 51.3, "PBE0-D3(BJ)": 50.5, "r²SCAN-D4": 43.7, "LC-ωPBE-D3(BJ)": 61.6, "ωB97M-V in C-PCM": 36.7}, "energy_without_thermal_terms_by_ωB97M-V_kJ_per_mol": -44.3, "centre": "Si2", "centre's_charge": 1.91, "centre's_neighbours": [{"atoms": "Si2–O5", "group": "O(Si), which leaves", "length_ang": 1.658, "bond_order": 0.65, "charge": -1.03, "hydrogen_bonds_accepted": 0}, {"atoms": "Si2–O1", "group": "OH", "length_ang": 1.65, "bond_order": 0.74, "charge": -0.92, "hydrogen_bonds_accepted": 0, "angle_from_the_leaving_atom": 99}, {"atoms": "Si2–O3", "group": "OH", "length_ang": 1.643, "bond_order": 0.73, "charge": -0.9, "hydrogen_bonds_accepted": 1, "angle_from_the_leaving_atom": 100}, {"atoms": "Si2–O4", "group": "OH", "length_ang": 1.664, "bond_order": 0.69, "charge": -0.89, "hydrogen_bonds_accepted": 1, "angle_from_the_leaving_atom": 100}, {"atoms": "Si2–F7", "group": "F", "length_ang": 2.276, "bond_order": 0.19, "charge": -0.71, "hydrogen_bonds_accepted": 1, "angle_from_the_leaving_atom": 176}], "other_imaginary_modes_counted_as_real_per_cm": ["20i"]}, {"point": "intermediate 1", "what": "an adduct", "molecules": "Si₂H₆O₄F⁻ + 6 H₂O", "free_energy_at_25_C_kJ_per_mol": {"ωB97M-V": 30.8, "PBE0-D3(BJ)": 30.8, "r²SCAN-D4": 23.6, "LC-ωPBE-D3(BJ)": 40.6, "ωB97M-V in C-PCM": 16.2}, "energy_without_thermal_terms_by_ωB97M-V_kJ_per_mol": -71.8, "centre": "Si2", "centre's_charge": 1.9, "centre's_neighbours": [{"atoms": "Si2–O5", "group": "O(Si), which leaves", "length_ang": 1.776, "bond_order": 0.51, "charge": -1.02, "hydrogen_bonds_accepted": 1}, {"atoms": "Si2–O1", "group": "OH", "length_ang": 1.682, "bond_order": 0.69, "charge": -0.91, "hydrogen_bonds_accepted": 0, "angle_from_the_leaving_atom": 90}, {"atoms": "Si2–O3", "group": "OH", "length_ang": 1.68, "bond_order": 0.68, "charge": -0.89, "hydrogen_bonds_accepted": 1, "angle_from_the_leaving_atom": 93}, {"atoms": "Si2–O4", "group": "OH", "length_ang": 1.693, "bond_order": 0.66, "charge": -0.89, "hydrogen_bonds_accepted": 1, "angle_from_the_leaving_atom": 91}, {"atoms": "Si2–F7", "group": "F", "length_ang": 1.725, "bond_order": 0.48, "charge": -0.66, "hydrogen_bonds_accepted": 0, "angle_from_the_leaving_atom": 178}]}, {"point": "saddle 2", "what": "Between the two ends of its descents, Si2–O5 breaks.", "unstable_mode_per_cm": "178i", "that_mode_mostly_changes": ["Si2–O5"], "free_energy_at_25_C_kJ_per_mol": {"ωB97M-V": 75.9, "PBE0-D3(BJ)": 70.4, "r²SCAN-D4": 62.8, "LC-ωPBE-D3(BJ)": 87.1, "ωB97M-V in C-PCM": 62.3}, "energy_without_thermal_terms_by_ωB97M-V_kJ_per_mol": -24.0, "centre": "Si2", "centre's_charge": 1.93, "centre's_neighbours": [{"atoms": "Si2–O5", "group": "O(Si), which leaves", "length_ang": 2.294, "bond_order": 0.24, "charge": -1.03, "hydrogen_bonds_accepted": 2}, {"atoms": "Si2–O1", "group": "OH", "length_ang": 1.644, "bond_order": 0.75, "charge": -0.9, "hydrogen_bonds_accepted": 0, "angle_from_the_leaving_atom": 87}, {"atoms": "Si2–O3", "group": "OH", "length_ang": 1.646, "bond_order": 0.73, "charge": -0.89, "hydrogen_bonds_accepted": 1, "angle_from_the_leaving_atom": 85}, {"atoms": "Si2–O4", "group": "OH", "length_ang": 1.646, "bond_order": 0.73, "charge": -0.89, "hydrogen_bonds_accepted": 1, "angle_from_the_leaving_atom": 85}, {"atoms": "Si2–F7", "group": "F", "length_ang": 1.654, "bond_order": 0.54, "charge": -0.63, "hydrogen_bonds_accepted": 0, "angle_from_the_leaving_atom": 179}]}, {"point": "the products' complex", "molecules": "SiH₂O₃F⁻ + SiH₄O + 6 H₂O", "free_energy_at_25_C_kJ_per_mol": {"ωB97M-V": 38.5, "PBE0-D3(BJ)": 26.0, "r²SCAN-D4": 23.0, "LC-ωPBE-D3(BJ)": 43.3, "ωB97M-V in C-PCM": 26.4}, "energy_without_thermal_terms_by_ωB97M-V_kJ_per_mol": -51.8, "centre": "Si2", "centre's_charge": 1.93, "centre's_neighbours": [{"atoms": "Si2–O5", "group": "OH(Si), which leaves", "length_ang": 3.605, "bond_order": 0, "charge": -0.92, "hydrogen_bonds_accepted": 1}, {"atoms": "Si2–O1", "group": "OH", "length_ang": 1.649, "bond_order": 0.71, "charge": -0.92, "hydrogen_bonds_accepted": 1}, {"atoms": "Si2–O3", "group": "O", "length_ang": 1.588, "bond_order": 0.92, "charge": -1.04, "hydrogen_bonds_accepted": 3}, {"atoms": "Si2–O4", "group": "OH", "length_ang": 1.629, "bond_order": 0.77, "charge": -0.95, "hydrogen_bonds_accepted": 0}, {"atoms": "Si2–F7", "group": "F", "length_ang": 1.631, "bond_order": 0.59, "charge": -0.6, "hydrogen_bonds_accepted": 0}]}], "barrier": {"at_25_C_kJ_per_mol": {"ωB97M-V": 75.9, "PBE0-D3(BJ)": 70.4, "r²SCAN-D4": 62.8, "ωB97M-V in C-PCM": 62.3}, "range_over_the_methods_kJ_per_mol": 24.8, "that_range_as_percent_of_ωB97M-V's_barrier": 33, "by_ωB97M-V_it_runs": "from the separate reactants to saddle 2", "its_parts_by_ωB97M-V_kJ_per_mol": {"energy_in_a_vacuum": -113.1, "the_continuum": 89.1, "zero_point_energy": 24.9, "thermal_enthalpy": -13.2, "minus_T_times_entropy": 88.2}, "the_same_rise_by_the_structures'_B3LYP-D4_kJ_per_mol": 80.7}, "rates": [{"celsius": 25, "barrier_by_ωB97M-V_kJ_per_mol": 75.9, "log10_of_the_rate_per_second_with_1_mol_per_L_of_etchant": {"ωB97M-V": -0.5, "PBE0-D3(BJ)": 0.5, "r²SCAN-D4": 1.8, "LC-ωPBE-D3(BJ)": -2.5, "ωB97M-V in C-PCM": 1.9}, "log10_of_the_dilute_rate_constant_from_the_separate_reactants_by_ωB97M-V_L_per_mol_s": -0.5}, {"celsius": 80, "barrier_by_ωB97M-V_kJ_per_mol": 90.8, "log10_of_the_rate_per_second_with_1_mol_per_L_of_etchant": {"ωB97M-V": -0.6, "PBE0-D3(BJ)": 0.2, "r²SCAN-D4": 1.4, "LC-ωPBE-D3(BJ)": -2.2, "ωB97M-V in C-PCM": 1.4}}], "net_reaction": {"about": "That bond's reaction with the neutral reagent, between separate molecules in the continuum with no explicit water, each at 1 mol/L but for water, which is pure. Against eight measured equilibria, ωB97M-V's net reactions are 28 kJ/mol (109%) too favourable for the four in which HF replaces a borate's OH, and 6 (47%) off on average for the rest. Against the NBS tables (Wagman et al., J. Phys. Chem. Ref. Data 11, Suppl. 2, 1982), ωB97M-V in SMD hydrates a lone HF 14 kJ/mol (43%) too weakly, and a water 4 kJ/mol (16%) too strongly, which by itself makes the side with HF too high.", "smiles": "F + O[Si](O)(O)O[SiH3] >> O[SiH3] + O[Si](O)(O)F", "free_energy_at_25_C_kJ_per_mol": {"ωB97M-V": -29.5, "PBE0-D3(BJ)": -27.8, "r²SCAN-D4": -32.4, "LC-ωPBE-D3(BJ)": -26.5, "CCSD(T)": -28.0, "ωB97M-V in C-PCM": -26.4}, "energy_without_thermal_terms_by_ωB97M-V_kJ_per_mol": -22.8}, "starts_in_the_search": 9492, "series": ["Si–OSiH₃, with OH or F on the centre, in which what changes is the number of F groups on the centre", "Si–OSiH₃, with OH or OSiH₃ on the centre, in which what changes is the number of OSiH₃ groups on the centre", "Si(OH)₂–OSiH₃, with OH or O⁻ on the centre, in which what changes is the number of O⁻ groups on the centre", "Si(OH)₃ bound to another Si through O, in which what changes is the group that leaves", "Si–OSiH₃, with OH or CH₃ on the centre, in which what changes is the number of CH₃ groups on the centre", "Si–OSiH₃, with OH or H on the centre, in which what changes is the number of H groups on the centre", "Si–OSiH₃, with OH or NH₂ on the centre, in which what changes is the number of NH₂ groups on the centre", "Si(OH)₃ bound to SiH₃ through a bridge, in which what changes is the bridge", "Si(OH)₃–OSiH₃ with each etchant"], "structures_ang": {"the separate cluster": ["O -1.291 1.929 0.038", "Si -0.788 0.436 0.470", "O 0.247 0.451 1.739", "O -2.203 -0.311 0.795", "O 0.019 -0.307 -0.720", "Si 1.414 -0.958 -1.309", "H -0.630 2.605 -0.171", "H -0.037 0.858 2.571", "H -2.192 -1.245 1.052", "H 2.207 0.100 -1.977", "H 2.203 -1.549 -0.201", "H 1.050 -2.008 -2.287"], "the reactants' complex": ["O -1.262 -1.247 -1.788", "Si -1.024 -1.484 -0.193", "O 0.461 -2.004 0.209", "O -1.409 -0.089 0.580", "O -2.058 -2.678 0.226", "Si -2.146 -4.144 0.969", "F 2.494 -0.547 0.059", "O -0.101 0.902 -2.928", "O -1.326 2.298 -0.827", "O 2.258 1.326 -1.743", "O -0.299 0.446 2.929", "O 2.014 1.300 1.858", "O 1.095 3.205 0.021", "H 2.376 0.582 -1.090", "H 1.275 -1.401 0.135", "H -1.025 0.070 1.490", "H -1.344 -5.147 0.227", "H -3.568 -4.558 0.984", "H -1.642 -4.050 2.361", "H 0.824 1.035 -2.572", "H -0.040 0.965 -3.893", "H -1.019 1.947 -1.690", "H -1.424 1.483 -0.281", "H 1.983 2.086 -1.186", "H -0.823 -0.476 -2.234", "H 0.594 0.750 2.600", "H -0.120 -0.347 3.458", "H 2.239 0.582 1.207", "H 1.716 2.046 1.293", "H 1.134 4.171 0.068", "H 0.167 2.974 -0.251"], "saddle 1": ["O 3.175 -1.505 0.860", "Si 1.896 -0.471 0.725", "O 1.406 -0.060 -0.788", "O 0.713 -0.530 1.894", "O 2.646 0.941 1.163", "Si 2.525 2.264 2.114", "F 0.919 -2.477 0.275", "O -2.957 -0.306 -0.103", "O -0.160 2.250 -0.980", "O -2.123 0.853 -2.407", "O -1.328 1.375 1.421", "O -1.502 -2.654 -0.447", "O -0.302 -1.281 -2.547", "H 2.889 -2.409 0.650", "H 0.836 -0.656 -1.336", "H 0.219 -1.365 1.836", "H 2.127 1.898 3.497", "H 3.851 2.929 2.154", "H 1.527 3.220 1.572", "H -0.864 1.906 -1.572", "H -2.424 0.256 0.509", "H -2.472 -1.162 -0.153", "H 0.487 1.511 -0.944", "H -2.557 0.447 -1.609", "H -2.838 1.108 -3.009", "H -0.636 0.735 1.694", "H -0.942 1.802 0.621", "H -1.832 -3.559 -0.353", "H -0.555 -2.651 -0.100", "H -0.908 -0.518 -2.668", "H -0.815 -1.890 -1.972"], "intermediate 1": ["O 3.241 -0.781 0.902", "Si 1.737 -0.047 0.729", "O 1.212 0.450 -0.787", "O 0.760 0.303 2.067", "O 0.989 -1.650 0.570", "Si 1.643 -3.108 0.211", "F 2.459 1.506 0.938", "O -2.933 0.848 0.494", "O 0.081 2.866 -1.044", "O -2.191 1.600 -2.086", "O -0.923 2.467 1.558", "O -1.707 -1.659 0.336", "O -0.817 -0.839 -2.217", "H 3.967 -0.150 1.008", "H 0.583 -0.141 -1.260", "H 0.180 -0.434 2.306", "H 2.493 -3.065 -1.008", "H 2.447 -3.667 1.329", "H 0.516 -4.044 -0.047", "H 0.685 3.543 -1.381", "H -2.524 -0.046 0.509", "H -2.271 1.431 0.936", "H 0.609 2.024 -0.981", "H -1.420 2.163 -1.855", "H -2.561 1.355 -1.204", "H -0.305 1.743 1.813", "H -0.576 2.774 0.692", "H -2.080 -2.475 0.700", "H -0.734 -1.691 0.525", "H -1.313 0.011 -2.292", "H -1.248 -1.286 -1.460"], "saddle 2": ["O 3.138 -0.372 1.185", "Si 1.730 0.436 0.927", "O 1.495 1.238 -0.491", "O 0.430 0.120 1.886", "O 1.049 -1.412 -0.249", "Si 1.823 -2.778 -0.662", "F 2.200 1.779 1.770", "O -3.100 0.423 0.711", "O -0.555 3.218 -0.448", "O -2.263 1.433 -1.742", "O -1.417 2.248 2.034", "O -1.350 -1.753 0.801", "O -0.068 -0.190 -2.319", "H 3.246 -1.261 0.816", "H 1.086 0.763 -1.244", "H -0.192 -0.592 1.632", "H 2.016 -2.897 -2.135", "H 3.188 -2.827 -0.044", "H 1.100 -3.997 -0.201", "H -1.199 2.675 -0.964", "H -2.544 -0.385 0.759", "H -2.600 1.086 1.243", "H 0.252 2.661 -0.449", "H -2.631 1.046 -0.912", "H -1.548 0.812 -2.006", "H -0.736 1.548 2.128", "H -1.144 2.712 1.208", "H -1.417 -2.610 1.247", "H -0.491 -1.765 0.291", "H 0.258 -0.811 -1.610", "H 0.245 -0.549 -3.162"], "the products' complex": ["O 1.793 -0.091 1.138", "Si 0.777 1.207 1.183", "O -0.052 1.417 -0.156", "O -0.080 1.092 2.564", "O -1.024 -0.676 -1.309", "Si -0.137 -1.566 -2.376", "F 1.753 2.492 1.422", "O -2.650 0.418 2.233", "O -1.927 -1.930 0.997", "O 0.645 -2.463 1.938", "O 1.619 1.861 -2.211", "O 3.275 -0.043 -1.127", "O -2.618 2.141 0.040", "H 2.365 -0.161 0.327", "H -0.614 0.148 -0.867", "H -1.045 0.845 2.496", "H -1.020 -2.652 -2.865", "H 0.315 -0.743 -3.527", "H 1.061 -2.166 -1.733", "H -1.056 -2.160 1.397", "H -2.476 -0.462 1.812", "H -2.799 1.030 1.474", "H -1.681 -1.524 0.135", "H 0.727 -2.501 2.903", "H 1.110 -1.633 1.676", "H 0.928 1.751 -1.499", "H 1.178 1.612 -3.037", "H 3.219 -0.876 -1.619", "H 2.734 0.603 -1.648", "H -1.641 1.957 -0.053", "H -2.679 3.073 0.295"]}, "run_times": ["search by a learned potential (OrbMol-v2) plus a model of solvation (31 atoms): 686 s on 32 vCPUs (AMD EPYC).", "convergence of saddles, with the descents to their ends, by B3LYP-D4 in C-PCM water, in PySCF, 2 runs (31 atoms): 785 to 939 s each on 16 vCPUs (Intel Xeon).", "relaxation of the lowest candidates by B3LYP-D4 in C-PCM water, in PySCF, 3 runs (31 atoms): 481 to 590 s each on 16 vCPUs (AMD EPYC).", "vibrations by B3LYP-D4 in C-PCM water, in PySCF, 5 runs (31 atoms): 618 to 761 s each on 32 vCPUs (AMD EPYC).", "search by a learned potential (OrbMol-v2) plus a model of solvation, 2 runs (12 to 19 atoms): 74 to 645 s each on 16 vCPUs (AMD EPYC).", "relaxation of the lowest candidates by B3LYP-D4 in C-PCM water, in PySCF, 5 runs (2 to 19 atoms): 12 to 289 s each on 4 vCPUs (AMD EPYC).", "vibrations by B3LYP-D4 in C-PCM water, in PySCF, 4 runs (2 to 12 atoms): 7 to 177 s each on 4 vCPUs (AMD EPYC).", "vibrations by B3LYP-D4 in C-PCM water, in PySCF (19 atoms): 385 s on 16 vCPUs (AMD EPYC).", "search by a learned potential (OrbMol-v2) plus a model of solvation, 3 runs (2 to 8 atoms): 11 to 142 s each on 4 vCPUs (AMD EPYC).", "def2-TZVPD single points in PySCF, in four functionals in SMD water, and in ωB97M-V also in C-PCM and a vacuum, 5 runs (31 atoms): 700 to 1,237 s each on 8 vCPUs (AMD EPYC, Intel Xeon).", "def2-TZVPD single points in PySCF, in four functionals in SMD water, and in ωB97M-V also in C-PCM and a vacuum, 5 runs (2 to 19 atoms): 11 to 246 s each on 4 vCPUs (AMD EPYC)."]}